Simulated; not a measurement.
{"formula": "Ta2PdS5", "space_group": "Cmcm", "property": "optical response and colour of a metal", "method": {"name": "r²SCAN+rVV10", "program": "dft", "known_error": "In our tests on 21 metals, its reflectance near 633 nm missed the measured one by 4 percentage points in the median, but by 19 to 28 in copper, TiN and AuAl₂, and in an earlier test by 38 in VN."}, "notes": ["The spectrum is that of independent particles, without local fields or spin–orbit coupling. The free electrons' damping isn't calculated, but taken as 0.1 eV. The transitions between bands are smeared by 0.1 eV, and their lifetimes, which would smooth peaks and dips, are left out.", "A reflectance is a flat surface's at normal incidence, and the colour is that of its mirror reflection in daylight. They and ε are means over polarisations. The film is free-standing and has that mean ε, and the sunlight is AM1.5G. The sphere is far smaller than the wavelength, and a value for a range is a mean over photon energy. The dip is the lowest clear local minimum from 390 to 750 nm, and its place is only rough.", "Local fields would change ε most for light polarised perpendicular to its layers.", "The remaining notes are on the crystal's structure and ground state.", "The ground state's two gaps alone don't show whether spin–orbit coupling has inverted the bands."], "caution": "Some of these results are doubtful; see the notes after them.", "values": {"unscreened_plasma_energy_of_free_electrons_eV": null, "polarisation_of_plasmon_and_onset": "none, as they are those of the mean ε", "lowest_plasmon_eV": null, "interband_onset_eV": null, "reflectance_percent": {"450 nm": 36, "550 nm": 31, "633 nm": 33, "650 nm": 33}, "permittivity_at_633_nm": {"ε1": 9.9, "ε2": 6.9}, "dip_in_reflectance": {"wavelength_nm": 560, "reflectance_percent": 31}, "interband_ε2": {"0.5 eV": 3.4, "0.75 eV": 3.0, "1 eV": 4.2, "1.25 eV": 6.6, "1.5 eV": 12, "2 eV": 7.2, "3 eV": 9.0, "5 eV": 7.2}, "colour_CIELAB": {"L*": 64, "a*": 2, "b*": -4, "C*": 5}, "sunlight_absorbed_by_an_opaque_piece_percent": 65, "daylight_through_a_10_nm_film_percent": 44, "width_of_hyperbolic_range_eV": 0.0, "absorption_of_a_small_sphere_in_water_um2_per_um3": {"400 to 700 nm": 9.3, "700 to 1350 nm": 3.4}, "mean_interband_ε2_from_800_to_2500_nm": 5.7}, "structure": {"cell": {"a": 3.464, "b": 12.511, "c": 15.234}, "sites": [["Pd", "4c", 0, 0.1662, 0.25], ["Ta", "8f", 0, 0.2931, 0.6072], ["S", "4c", 0, 0.8013, 0.25], ["S", "8f", 0, 0.0693, 0.1152], ["S", "8f", 0, 0.3368, 0.0568]], "relaxed_in": "r²SCAN+rVV10", "starting_structure": "a guess, made by putting other elements into another crystal's structure, and relaxing or resizing it with learned potentials"}, "ground_state": {"method": "r²SCAN+rVV10", "program": "dft", "energy_above_hull_meV_per_atom": 60, "magnetic_order": "none"}, "notes_on_the_results": {"notes": ["In this method it is a semimetal, whose few free carriers depend on how the Fermi level is smeared. Their plasma energy comes out about 0.2 eV (0.3 along a, 0.1 along b and 0.1 along c), which is too rough to count as a value, and the plasmon gets none either.", "Up to 8 eV, the mean ε₂ of the transitions between bands has local peaks of 12 at 1.5 eV, 10 at 2.8 eV and 9.8 at 5.4 eV. It is already over 1 at 0.3 eV, the lowest energy that is looked at, so no onset is given.", "At 633 nm, by axis, ε is 4.8 + 8.8i along a, 6.7 + 3.2i along b and 18 + 8.6i along c. Depending on the polarisation, it reflects 34% along a, 23% along b and 41% along c, a contrast of 19 points by the unrounded values.", "Between 0.5 and 5 eV, a small sphere of it in water absorbs with its most prominent peak at 4.00 eV, where its cross-section for each volume is 29 μm² per μm³ and ε is 1.1 + 5.8i for the polarisation that absorbs most. The sphere's plasmon needs ε₁ near −3.5 and a small ε₂.", "From 7.18 eV to 8 eV, the highest that is looked at, ε₁ is negative for one polarisation and positive for another, and that is the widest of several such stretches. But to count as hyperbolic it has to be larger in size than ε₂ in both, and no such range is 0.05 eV wide. Within that stretch it comes nearest at 7.37 eV, where ε is −1.3 + 7.0i along a, 1.0 + 6.9i along b and 1.2 + 6.8i along c.", "The remaining notes are on the crystal's structure and ground state.", "Another structure of this formula, one built by analogy with a form of Nb₂PdS₅, in space group C2/m, lies 57 meV per atom below the crystal.", "The ground state's bands, in r²SCAN+rVV10, touch or overlap only slightly, and that functional can close a real gap."]}, "run_times": {"this_property": ["r²SCAN+rVV10 single point with independent-particle optics (16 atoms, 240 k-points, 198 bands, k·p interpolation between the k-points): 53 s on 16 vCPUs (AMD EPYC)."]}}